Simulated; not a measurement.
{"formula": "Pa2O2SeS2", "space_group": "R-3m", "property": "relaxed structure and formation energy", "method": {"name": "r²SCAN+rVV10", "program": "dft", "known_error": "On compounds of Pa to Cm in our tests, with or without rVV10, it missed over 50 measured formation enthalpies by 0.07 to 0.08 eV per atom and 147 volumes by 2.2% on average. Its competing phases and elements may have used any of our builds. Put on one zero, their energies agreed within 0.13 meV per atom in nine of ten, but about one magnetic run in fifty ended in another state."}, "notes": ["A learned potential took the relaxation's first steps, and DFT finished it. No distortion of lower symmetry was looked for, except any that an order of spins or orbitals brings, so the crystal may be unstable against one.", "The values with spin–orbit coupling rest on a further run, with no atom moved. All the others leave it out. With Pa to Cm we haven't tested the coupling's effect on the formation energy against measurement, and it can differ much between functionals and between programs.", "The hull is built from a list of measured and predicted phases of these elements, in the same method. Most of those were relaxed by a learned potential and then loosely by DFT, which in a few left the potential's cell as it was.", "In our tests the cohesive energies of Th to Cm missed by up to 1 eV per atom.", "Our list of phases has no other structure of this formula, so none was compared.", "Few compounds of Pa have been made, so a missing competing phase is likelier than usual.", "Protactinium has no stable isotope, so this crystal is radioactive.", "With spin–orbit coupling a gap in r²SCAN+rVV10 is usually too narrow, so it needn't be nearer the real one than the gap without."], "caution": "Some of these results are doubtful; see the notes after them.", "values": {"formation_energy_eV_per_atom": -2.579, "energy_above_hull_meV_per_atom": 18, "cohesive_energy_eV_per_atom": 6.62, "band_gap_eV": 0.9, "gap_is_direct": true, "least_direct_gap_eV": 0.9, "density_g_per_cm3": 7.78, "volume_Å3_per_atom": 19.44, "magnetic_order": "none", "formation_energy_with_spin_orbit_eV_per_atom": -2.6, "band_gap_with_spin_orbit_eV": 0.61, "least_direct_gap_with_spin_orbit_eV": 0.61, "dimensions_of_bonding": 2, "is_polar": false, "nearest_neighbours_Å": {"Pa–O": 2.22, "Pa–S": 2.75, "O–Se": 3.02}, "neighbours": {"Pa": "3 O at 2.22 Å, 3 S at 2.75 Å and 3 Se at 3.16 Å", "O": "3 Pa at 2.22 Å", "Se": "6 O at 3.02 Å and 6 Pa at 3.16 Å", "S": "3 Pa at 2.75 Å"}, "shortest_distances_of_other_pairs_Å": {"Pa–Pa": 3.83}, "lowest_mixture_of_other_formulas": [{"formula": "Pa3O6S", "space_group": "P6_3/m", "share_of_atoms": 0.476, "formation_energy_eV_per_atom": -3.668, "structure_is_from": "our own calculations"}, {"formula": "Pa2S5", "space_group": "C2/c", "share_of_atoms": 0.333, "formation_energy_eV_per_atom": -1.776, "structure_is_from": "Alexandria"}, {"formula": "PaSe3", "space_group": "P2_1/m", "share_of_atoms": 0.191, "formation_energy_eV_per_atom": -1.356, "structure_is_by_analogy": true}], "energy_above_that_mixture_meV_per_atom": 18}, "structure": {"cell": {"a": 3.832, "c": 32.101}, "sites": [["Pa", "6c", 0, 0, 0.4036], ["O", "6c", 0, 0, 0.2695], ["Se", "3a", 0, 0, 0], ["S", "6c", 0, 0, 0.1212]], "relaxed_in": "r²SCAN+rVV10", "before_relaxation": {"source": "a calculated one from the Alexandria database", "space_group": "R-3m", "cell": {"a": 3.852, "c": 33.927}, "sites": [["Pa", "6c", 0, 0, 0.4006], ["O", "6c", 0, 0, 0.2725], ["Se", "3a", 0, 0, 0], ["S", "6c", 0, 0, 0.1155]]}}, "notes_on_the_results": {"notes": ["Through its 3 O, 3 Se and 3 S, Pa shares faces with 6 Pa, edges with 3 Pa, and corners with 3 Pa.", "The strongest bonds, judged by their lengths, form layers, and the shortest contact between those is S–S at 3.66 Å.", "The formation energy is relative to tetragonal Pa, O₂ molecules, trigonal Se and orthorhombic S₈.", "No moments survive from a start with parallel spins.", "The band gap is direct, at Γ.", "At its size, the gap in r²SCAN+rVV10 is typically 20 to 40% too narrow, by our tests, and can be under half the real one."]}, "run_times": {"relaxation_and_ground_state": ["The learned potential PET-MAD, first guess at the structure, which DFT may not use (7 atoms): 16 s on 4 vCPUs (AMD EPYC).", "r²SCAN+rVV10 single point, 3 runs (7 atoms): from 6 s (100 k-points, spin-polarised) to 15 s (392 k-points) on 4 vCPUs, summing to 29 s.", "r²SCAN+rVV10 relaxation (7 atoms, 128 k-points, 7 steps): 17 s on 4 vCPUs (AMD EPYC).", "r²SCAN+rVV10 relaxation (7 atoms, 432 k-points, 2 steps): 10 s on 16 vCPUs (AMD EPYC).", "r²SCAN+rVV10 single point with band energies, 2 runs (7 atoms, 169 k-points): 7 s (bands at 3 k-points) and 15 s (bands at 88 k-points) on 4 vCPUs.", "r²SCAN+rVV10+SOC single point with band energies (7 atoms, 100 k-points, bands at 8 k-points): 12 s on 4 vCPUs (AMD EPYC).", "r²SCAN+rVV10+SOC single point with band energies (7 atoms, 100 k-points, with a search for the band edges over many further k-points): 14 s on 16 vCPUs (AMD EPYC).", "Together these used 13 vCPU-minutes."]}}